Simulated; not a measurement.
{"formula": "SrP3N6H", "space_group": "P2_1/c", "property": "relaxed structure and formation energy", "method": {"name": "r²SCAN", "program": "dft", "known_error": "On compounds other than oxides and halides in our tests, it missed measured formation enthalpies by 0.06 eV per atom and volumes by 1.6% on average. Its competing phases and elements may have used any of our builds. Put on one zero, their energies agreed within 0.13 meV per atom in nine of ten, but about one magnetic run in fifty ended in another state."}, "notes": ["A learned potential took the relaxation's first steps, and DFT finished it. No distortion of lower symmetry was looked for, except any that an order of spins or orbitals brings, so the crystal may be unstable against one.", "The hull is built from a list of measured and predicted phases of these elements, in the same method. Most of those were relaxed by a learned potential and then loosely by DFT, which in a few left the potential's cell as it was.", "A label such as P1 counts that element's sites, in the structure's order.", "Our list of phases has no other structure of this formula, so none was compared.", "The gap in r²SCAN is typically 20 to 30% too narrow, by our tests."], "values": {"formation_energy_eV_per_atom": -0.886, "energy_above_hull_meV_per_atom": 0, "cohesive_energy_eV_per_atom": 4.8, "band_gap_eV": 4.98, "gap_is_direct": true, "least_direct_gap_eV": 4.98, "density_g_per_cm3": 3.43, "volume_Å3_per_atom": 11.68, "magnetic_order": "none", "dimensions_of_bonding": 3, "is_polar": false, "nearest_neighbours_Å": {"N–H": 1.03, "P–N": 1.6, "Sr–N": 2.58}, "neighbours": {"Sr": "9 N at 2.58 to 3.33 Å [2 more N at 3.67 to 3.70 Å]", "P1, P2 and P3": "4 N at 1.60 to 1.69 Å", "N1 and N2": "2 P at 1.60 to 1.64 Å (129° apart) and 2 Sr at 2.62 to 2.99 Å", "N3": "1 H at 1.03 Å and 2 P at 1.68 and 1.69 Å (P–N–P 128°)", "N4 and N6": "2 P at 1.61 to 1.63 Å (123 to 130° apart) and 1 Sr at 2.58 to 2.70 Å", "N5": "2 P at 1.62 Å (125° apart) and 2 Sr at 2.72 and 3.33 Å", "H": "1 N at 1.03 Å, facing 1 N at 2.00 Å (N–H···N 145°)"}, "shortest_distances_of_other_pairs_Å": {"Sr–P": 3.34}, "lowest_mixture_of_other_formulas": [{"formula": "SrP6N12H4", "space_group": "Fmm2", "share_of_atoms": 0.523, "formation_energy_eV_per_atom": -0.686, "structure_is_from": "OQMD"}, {"formula": "SrP2N4", "space_group": "P6_3", "share_of_atoms": 0.477, "formation_energy_eV_per_atom": -1.058, "structure_is_from": "the Materials Project"}], "energy_above_that_mixture_meV_per_atom": -22}, "structure": {"cell": {"a": 5.035, "b": 8.188, "c": 12.733, "beta": 101.86}, "sites": [["Sr", "4e", 0.145, 0.0939, 0.3625], ["P", "4e", 0.2704, 0.7225, 0.47], ["P", "4e", 0.2952, 0.2263, 0.6383], ["P", "4e", 0.455, 0.051, 0.8418], ["N", "4e", 0.0287, 0.2026, 0.5416], ["N", "4e", 0.2409, 0.1119, 0.7362], ["N", "4e", 0.2447, 0.5375, 0.4123], ["N", "4e", 0.3288, 0.084, 0.1778], ["N", "4e", 0.406, 0.712, 0.5966], ["N", "4e", 0.4467, 0.6618, 0.9074], ["H", "4e", 0.0449, 0.505, 0.3877]], "relaxed_in": "r²SCAN", "before_relaxation": {"source": "a calculated one from the Open Quantum Materials Database", "space_group": "P2_1/c", "cell": {"a": 5.005, "b": 8.127, "c": 12.707, "beta": 101.47}, "sites": [["Sr", "4e", 0.1351, 0.0963, 0.3594], ["P", "4e", 0.268, 0.7251, 0.47], ["P", "4e", 0.2968, 0.2252, 0.6386], ["P", "4e", 0.4538, 0.053, 0.8435], ["N", "4e", 0.0337, 0.1992, 0.5404], ["N", "4e", 0.2357, 0.1134, 0.738], ["N", "4e", 0.2414, 0.5362, 0.4147], ["N", "4e", 0.3242, 0.0815, 0.1762], ["N", "4e", 0.4071, 0.7178, 0.5969], ["N", "4e", 0.4385, 0.6583, 0.9035], ["H", "4e", 0.0363, 0.509, 0.3865]]}}, "notes_on_the_results": {"notes": ["Through its 9 N, Sr shares edges with 2 Sr and 7 P, and corners with 4 Sr and 4 P. Through its 4 N, P1 shares edges with 3 Sr, and corners with 4 P (P–N–P 123 to 129°). Through its 4 N, P2 shares edges with 3 Sr, and corners with 1 Sr and 4 P (P–N–P 123 to 130°). Through its 4 N, P3 shares an edge with 1 Sr, and corners with 3 Sr and 4 P (P–N–P 125 to 130°).", "The formation energy is relative to fcc Sr (ferromagnetic in r²SCAN, unlike the real metal; the moments lower that metal by about 8 meV per Sr atom), black P (measured enthalpies usually start from red P or else from white P, which lies higher), N₂ molecules and H₂ molecules.", "The relaxed crystal is itself among the listed phases, one from OQMD.", "No moments survive from a start with parallel spins.", "The band gap is direct, at Γ. The valence bands are as high at the zone-boundary point k = (0.5, 0, 0), to within 0.01 eV. Here k is in the reciprocal axes of the conventional cell."]}, "run_times": {"relaxation_and_ground_state": ["The learned potential PET-MAD, first guess at the structure, which DFT may not use (44 atoms): 16 s on 4 vCPUs (Intel Xeon).", "r²SCAN single point, 2 runs (44 atoms): 26 s (84 k-points) and 31 s (24 k-points, spin-polarised) on 16 vCPUs (Intel Xeon).", "r²SCAN relaxation (44 atoms, 24 k-points, 7 steps): 21 s on 16 vCPUs (Intel Xeon).", "r²SCAN single point with band energies, 3 runs (44 atoms, 24 k-points): from 13 s (bands at 14 k-points) to 51 s (bands at 87 k-points) on 16 vCPUs (Intel Xeon), summing to 90 s.", "Together these used 46 vCPU-minutes."]}}